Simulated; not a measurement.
{"formula": "C30H24CdN4O8", "space_group": "P-1", "property": "orbital make-up of the electronic states", "method": {"name": "r²SCAN+rVV10, with Löwdin's projections of the states", "program": "our DFT code", "known_error": "In our tests on 61 crystals, our DFT code and VASP agreed within 0.05 eV on a centre and 1 point on a share nine times in ten, but another choice of orbitals often changes a share by 10 to 60% of itself, and typically moves a centre by 0.1 eV, or by 0.3 for an early metal's d and 0.7 for a metal's p."}, "notes": ["Our DFT code projects the states on free atoms' orbitals, made orthogonal by Löwdin's method, and our own script averages over energy, so counts and shares are approximate.", "A shell's centre is the mean energy of the middle 80% of its filled states, over all its element's atoms, and its marks are the means around their 10% and 90% points. Its count includes its share of the bonds, so a formally empty shell has one too.", "In our tests against measurement (in arXiv:1505.05245 and arXiv:2007.11150), r²SCAN put the d states of Zn and Cd 1.6 to 3.2 eV too high.", "Energies are from the valence-band top, and states are counted down to −12 eV, or −17 for Cd 4d. A shell may have gaps between its marks, so its centre is a mean and needn't be a level. Weight in a distant band can pull a mark far out, and the centre too.", "The shares of the highest filled and the lowest empty state are means over any states that are degenerate with them. Those within 0.3 eV can differ, since a flatter band nearby can outweigh that state.", "The rest of the states lies in shells that aren't named, such as most elements' outer s, or in no orbital, as between the atoms. Most metals' empty p shells aren't projected on, so their neighbours' counts and shares take in part of that weight.", "The remaining notes are on the crystal's structure and ground state.", "The gap in r²SCAN+rVV10 is typically 20 to 30% too narrow, by our tests."], "caution": "Some of these results are doubtful; see the notes after them.", "structure": {"cell": {"a": 8.487, "b": 9.474, "c": 9.407, "alpha": 103.8, "beta": 103.28, "gamma": 108.87}, "sites": [["N", "2i", 0.0119, 0.8121, 0.8019], ["N", "2i", 0.1823, 0.9209, 0.4689], ["H", "2i", 0.0652, 0.7286, 0.1784], ["H", "2i", 0.0662, 0.9181, 0.4028], ["H", "2i", 0.1742, 0.1632, 0.3626], ["H", "2i", 0.1931, 0.1882, 0.8497], ["H", "2i", 0.1934, 0.3782, 0.579], ["H", "2i", 0.179, 0.5277, 0.0798], ["H", "2i", 0.2053, 0.5576, 0.747], ["H", "2i", 0.2012, 0.7732, 0.9493], ["H", "2i", 0.2868, 0.2427, 0.0314], ["H", "2i", 0.4194, 0.4955, 0.2566], ["H", "2i", 0.4435, 0.0875, 0.8413], ["H", "2i", 0.4552, 0.3391, 0.4656], ["Cd", "1a", 0, 0, 0], ["C", "2i", 0.0025, 0.565, 0.5631], ["C", "2i", 0.0947, 0.2306, 0.3435], ["C", "2i", 0.1043, 0.3522, 0.4647], ["C", "2i", 0.1149, 0.612, 0.7154], ["C", "2i", 0.1153, 0.7343, 0.8302], ["C", "2i", 0.1712, 0.7143, 0.255], ["C", "2i", 0.2359, 0.6036, 0.2007], ["C", "2i", 0.2455, 0.0197, 0.6193], ["C", "2i", 0.2451, 0.8107, 0.4116], ["C", "2i", 0.3724, 0.585, 0.3005], ["C", "2i", 0.3829, 0.794, 0.5141], ["C", "2i", 0.3905, 0.008, 0.7219], ["C", "2i", 0.4058, 0.1222, 0.2116], ["C", "2i", 0.4434, 0.6781, 0.4553], ["C", "2i", 0.4532, 0.8965, 0.6728], ["O", "2i", 0.1756, 0.221, 0.9506], ["O", "2i", 0.1737, 0.1123, 0.6604], ["O", "2i", 0.2546, 0.0105, 0.1611], ["O", "2i", 0.4513, 0.2449, 0.1764]], "relaxed_in": "r²SCAN+rVV10", "starting_structure": "a measured one from the Crystallography Open Database"}, "values": {"filled_shells": {"N 2p": {"electrons_per_atom": 3.7, "centre_eV": -5.32, "lower_mark_eV": -10.6, "upper_mark_eV": -1.0}, "H 1s": {"electrons_per_atom": 0.6, "centre_eV": -6.06, "lower_mark_eV": -9.9, "upper_mark_eV": -3.1}, "Cd 4d": {"electrons_per_atom": 10.0, "centre_eV": -6.17, "lower_mark_eV": -7.1, "upper_mark_eV": -4.4}, "C 2p": {"electrons_per_atom": 2.7, "centre_eV": -5.0, "lower_mark_eV": -9.9, "upper_mark_eV": -1.0}, "O 2p": {"electrons_per_atom": 4.8, "centre_eV": -3.26, "lower_mark_eV": -7.2, "upper_mark_eV": -0.6}}, "shares_within_0.3_eV_of_the_valence_band_top_percent": {"C 2p": 61, "O 2p": 23, "N 2p": 12, "Cd 4d": 1, "the rest": 2}, "shares_within_0.3_eV_of_the_conduction_band_bottom_percent": {"C 2p": 71, "N 2p": 24, "O 2p": 2, "the rest": 3}, "shares_of_the_highest_filled_state_percent": {"C 2p": 62, "O 2p": 24, "N 2p": 13, "the rest": 1}, "shares_of_the_lowest_empty_state_percent": {"C 2p": 71, "N 2p": 23, "O 2p": 2, "the rest": 3}}, "ground_state": {"method": "r²SCAN+rVV10", "program": "our DFT code", "energy_above_hull_meV_per_atom": 167, "magnetic_order": "none"}, "notes_on_the_results": {"notes": ["What a shell has below the lowest energy that is counted, as in the 2s bands of N, O and F, is left out, so its count can be short. That limit may run through a band here, so the marks and centres of N 2p may depend on it."]}, "run_times": {"this_property": ["Our DFT code, r²SCAN+rVV10 single point with density of states (67 atoms, 36 k-points, 392-point k-mesh for the density of states): 4.0 min on 16 vCPUs (AMD EPYC)."]}}